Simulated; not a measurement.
{"formula": "Bi2MgSe4", "space_group": "R-3m", "property": "lattice thermal conductivity", "of": {"temperature_K": 300}, "method": {"name": "the phonons' Boltzmann equation with three-phonon, four-phonon and isotope scattering, and wave-like tunnelling between branches, on forces from r²SCAN+rVV10", "program": "The DFT code, phono3py 4.13 and FourPhonon 1.3, with our own scripts for the force constants", "known_error": "In our test of r²SCAN+rVV10 near 300 K on 14 crystals of layers or chains, and none of molecules, it was typically a factor of 1.4 from the measured value, and mostly too high."}, "notes": ["The crystal is taken as perfectly ordered, and any mixing of its elements on one kind of site, as in a solid solution, would usually lower the conductivity, and greatly if their masses differ widely.", "The conductivity is a mean over directions, for the perfect lattice as it is at 0 K, whether or not that survives to this temperature.", "The force constants were fitted to the forces in 114 randomly displaced supercells, with Born charges found by perturbation theory with r²SCAN.", "Across weak bonds the value is the least sure: in three layered crystals, other random supercells moved it by 11 to 24%, and the ratio of the best direction to the worst by up to 37%.", "The strongest bonds set the cubic forces' share, which says little of a loosely held atom.", "The carriers' medians are weighted by the heat that each mode carries, and that of the free path needn't be the product of the other two. These medians follow whichever modes still carry the heat, so more scattering can raise them.", "The carriers' speed along a direction is only its part that way, and the figures that name no direction are of the mean.", "Branches are counted from the lowest at each wavevector.", "The phonons' mesh has 1,521 wavevectors, and a listed mode's share of the heat is that of all its equivalent wavevectors together. The modes nearest Γ also stand for the longer waves that the mesh misses, so their shares, and those of the lowest frequencies, depend on the mesh.", "Tunnelling between branches is in the conductivity, and is left out of the shares of the heat and of the medians.", "An element's sites are numbered in the order in which the structure lists them.", "Wavevectors q are in the reciprocal axes of the conventional cell.", "The vibrations are calculated without spin–orbit coupling, which can shift them with such heavy atoms.", "The remaining notes are on the crystal's structure and ground state.", "The ground state's two gaps alone don't show whether spin–orbit coupling has inverted the bands.", "Without spin–orbit coupling, the gap in r²SCAN+rVV10 of a compound of Pb, Bi or Po can be far wider than the real one, as it is in PbTe and Bi₂Te₃.", "With spin–orbit coupling a gap in r²SCAN+rVV10 is usually too narrow, unless the bands are inverted, so it needn't be nearer the real one than the gap without."], "values": {"conductivity_W_per_m_K": 2.0, "conductivity_by_axis_W_per_m_K": {"a": 2.6, "b": 2.6, "c": 0.8}, "isotopically_pure_conductivity_W_per_m_K": 2.0, "conductivity_in_100_nm_grains_W_per_m_K": 1.4, "conductivity_by_axis_within_one_100_nm_grain_W_per_m_K": {"a": 2.0, "b": 2.0, "c": 0.39}, "frequency_below_which_heat_is_carried_in_100_nm_grains_cm-1": {"50%": 47, "90%": 116}, "percent_of_heat_by_the_lowest_three_branches_in_100_nm_grains": 53, "lattice_thermal_diffusivity_mm2_per_s": 1.3, "isochoric_heat_capacity_MJ_per_m3_K": 1.5, "heat_carriers": {"median_free_path_nm": 19, "median_speed_km_per_s": 1.6, "median_lifetime_ps": 13, "percent_of_heat_capacity_that_carries_half_the_heat": 1.4}, "heat_carriers_along_the_best_direction": {"median_speed_km_per_s": 1.3, "median_lifetime_ps": 9.9, "percent_of_heat_capacity_that_carries_half_the_heat": 1.2}, "heat_carriers_along_the_worst_direction": {"median_speed_km_per_s": 1.6, "median_lifetime_ps": 110, "percent_of_heat_capacity_that_carries_half_the_heat": 0.03}, "frequency_below_which_heat_is_carried_cm-1": {"50%": 33, "90%": 95}, "percent_of_heat_by_frequency_cm-1": {"0 to 20": 27, "20 to 40": 30, "40 to 60": 18, "60 to 80": 14, "80 to 100": 3, "100 to 120": 3, "120 to 140": 2, "over 140": 5}, "percent_of_heat_by_branch": {"1": 23, "2": 17, "3": 25, "4": 7, "5": 9, "6": 7, "7 to 21": 12}, "modes_that_carry_the_most_heat": [{"branch": 3, "at": "q = (0, 0, 1/3)", "equivalent_wavevectors": 2, "frequency_cm-1": 7, "speed_km_per_s": 2.5, "lifetime_ps": 560, "percent_of_heat": 3.7}, {"branch": 3, "at": "q = (0, 1/13, 1/3)", "equivalent_wavevectors": 6, "frequency_cm-1": 26, "speed_km_per_s": 3.3, "lifetime_ps": 31, "percent_of_heat": 3.2}, {"branch": 3, "at": "q = (1/13, 0, 0)", "equivalent_wavevectors": 6, "frequency_cm-1": 26, "speed_km_per_s": 3.4, "lifetime_ps": 22, "percent_of_heat": 2.8}, {"branch": 1, "at": "q = (1/13, 0, 1/3)", "equivalent_wavevectors": 6, "frequency_cm-1": 13, "speed_km_per_s": 1.6, "lifetime_ps": 98, "percent_of_heat": 2.5}, {"branch": 2, "at": "q = (1/13, 0, 1/3)", "equivalent_wavevectors": 6, "frequency_cm-1": 15, "speed_km_per_s": 1.9, "lifetime_ps": 68, "percent_of_heat": 2.2}, {"branch": 1, "at": "q = (1/13, 0, 0)", "equivalent_wavevectors": 6, "frequency_cm-1": 13, "speed_km_per_s": 1.9, "lifetime_ps": 55, "percent_of_heat": 2.2}, {"branch": 2, "at": "q = (1/13, 0, 2/3)", "equivalent_wavevectors": 6, "frequency_cm-1": 15, "speed_km_per_s": 1.7, "lifetime_ps": 96, "percent_of_heat": 1.9}, {"branch": 3, "at": "q = (0, 1/13, 2/3)", "equivalent_wavevectors": 6, "frequency_cm-1": 27, "speed_km_per_s": 2.8, "lifetime_ps": 33, "percent_of_heat": 1.9}], "heat_capacity_weighted_anharmonic_linewidth_percent_of_frequency": 3.6, "cubic_forces_at_classical_thermal_displacements_percent_of_harmonic": 21, "four_phonon_percent_of_heat_carrying_phonons_scattering": 7, "tunnelling_percent_of_conductivity": 9}, "structure": {"cell": {"a": 4.072, "c": 39.001}, "sites": [["Mg", "3a", 0, 0, 0], ["Bi", "6c", 0, 0, 0.4226], ["Se", "6c", 0, 0, 0.1296], ["Se", "6c", 0, 0, 0.2958]], "relaxed_in": "r²SCAN+rVV10", "starting_structure": "a guess, made by putting other elements into a known structure and scaling its cell"}, "ground_state": {"method": "r²SCAN+rVV10", "program": "dft", "energy_above_hull_meV_per_atom": 12, "magnetic_order": "none"}, "notes_on_the_results": {"notes": ["The conductivity would be 8% higher without four-phonon scattering, and 2% lower in the relaxation-time approximation.", "Our own correction for the longest sound waves, which phono3py's mesh samples poorly, gives 6% of the conductivity.", "The grains' walls are taken to scatter every phonon. The conductivity in grains includes 0.16 W/(m K) of tunnelling, which was calculated again with the walls' scattering added to the modes' widths. The values by axis within one grain include tunnelling.", "Tunnelling isn't calculated again for the mean values without four-phonon scattering and with one isotope of each element, but is held at 0.17 W/(m K).", "By the fitted force constants, the lowest optical mode at Γ is 31 cm⁻¹, moving the atoms mostly perpendicular to c, with 79% of its kinetic energy on Bi and 21% on Se (18% on Se1); and the lowest mode of the waves that double the cell, at q = (0, 0, 3/2), is 15 cm⁻¹, moving the atoms mostly perpendicular to c, with 60% of its kinetic energy on Bi and 36% on Se (18% on Se1 and 18% on Se2). Under 40 cm⁻¹ the fit can be off by tens of cm⁻¹, and can hide a weak instability. A mode can be low because its atoms are heavy, so these shares needn't show which atom is held most loosely.", "A separate calculation of its harmonic spectrum, by frozen waves, found no imaginary mode at its own wavevectors."]}, "run_times": {"this_property": ["Drawing of randomly displaced supercells: 1 s on 4 vCPUs (AMD EPYC).", "r²SCAN+rVV10 single point, 104 runs: from 6 s (35 atoms, 8 k-points) to 28 s (35 atoms, 24 k-points) on 16 vCPUs, summing to 21 min.", "r²SCAN+rVV10 single point, 14 runs: from 21 s to 27 s (both of those: 21 atoms, 16 k-points) on 4 vCPUs (AMD EPYC), summing to 5.7 min.", "r²SCAN DFPT permittivity and Born charges with their ground state (7 atoms, 128 k-points, 432-point k-mesh for the density and further k-points of its own for the field's response): 47 s on 16 vCPUs (AMD EPYC).", "phono3py and FourPhonon, phonon Boltzmann transport with three-phonon scattering and randomly sampled four-phonon processes, after a fit of force constants to given forces (7 atoms, 1,521 three-phonon q-points): 4.3 min on 16 vCPUs (AMD EPYC).", "Together these used 7.2 vCPU-hours."]}}